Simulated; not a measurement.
{"formula": "AgC3N2H6S", "space_group": "P-1", "property": "phonon spectrum", "method": {"name": "harmonic phonons by finite displacements in r²SCAN+rVV10", "program": "The DFT code for the forces and phonopy 4.13 for the interpolation, with our own scripts for the force constants and sums", "known_error": "In our tests of r²SCAN on insulators without moments, the highest optical frequency at Γ, without any longitudinal shift, was typically 1.3% from the measured one (91 crystals) and the entropy at 298 K 1.2% (62), with nine in ten within about 6 and 4%, but one soft polar mode was 30% too low."}, "notes": ["The force constants are from frozen waves at 8 distinct wavevectors, on a superlattice that is at least 11 Å across.", "The LO–TO splitting is from Born charges and ε∞ found by perturbation theory with r²SCAN.", "The optical frequencies at Γ are without the shift of the longitudinal modes.", "The sums over the modes are given whether or not the crystal survives to each temperature, and leave out anharmonicity and thermal expansion.", "An instability between the calculated wavevectors could be missed, as could a weak one to a uniform strain.", "The Debye temperature is that of a Debye spectrum with the same mean frequency, and can lie far from the usual one, which rests on the sound waves.", "Wavevectors q are in the reciprocal axes of the conventional cell.", "The remaining notes are on the crystal's structure and ground state.", "r²SCAN+rVV10 puts Cu's and Ag's filled d levels too high, so such a compound's gap is typically 0.6 to 1.1 eV too narrow, and can close."], "caution": "Some of these results are doubtful; see the notes after them.", "values": {"has_imaginary_modes": null, "highest_frequency_cm-1": 3497, "optical_frequencies_at_gamma_cm-1": [26, 43, 50, 58, 69, 90, 103, 112, 126, 128, 132, 134, 148, 154, 160, 180, 180, 190, 195, 208, 269, 278, 316, 361, 451, 456, 463, 465, 466, 513, 583, 599, 748, 784, 785, 826, 903, 918, 948, 1020, 1028, 1049, 1093, 1102, 1153, 1172, 1222, 1233, 1314, 1325, 1348, 1357, 1398, 1406, 1411, 1442, 1463, 1481, 1481, 1618, 1621, 2131, 2139, 2977, 2977, 2981, 2991, 3017, 3038, 3104, 3105, 3417, 3418, 3490, 3492], "highest_longitudinal_frequency_at_gamma_cm-1": 3497, "frequencies_at_zone_boundary_cm-1": {"q = (1/2, 1/2, 0)": [22, 24, 31, 37, 46, 56, 65, 82, 92, 100, 105, 125, 131, 137, 142, 150, 156, 161, 165, 179, 197, 212, 212, 270, 277, 316, 360, 453, 453, 461, 466, 468, 513, 580, 598, 747, 781, 782, 827, 902, 916, 945, 1021, 1038, 1051, 1093, 1110, 1153, 1156, 1227, 1236, 1315, 1326, 1346, 1359, 1398, 1404, 1411, 1444, 1462, 1478, 1483, 1620, 1624, 2139, 2145, 2977, 2978, 2981, 2990, 3017, 3038, 3105, 3105, 3418, 3418, 3491, 3491], "q = (0, 1/2, 0)": [22, 28, 30, 38, 42, 52, 54, 79, 88, 111, 113, 125, 129, 130, 135, 142, 152, 156, 181, 182, 187, 194, 214, 270, 278, 317, 360, 452, 455, 460, 466, 466, 513, 590, 594, 748, 784, 785, 828, 902, 916, 944, 1018, 1038, 1050, 1093, 1112, 1153, 1158, 1226, 1233, 1313, 1326, 1346, 1359, 1398, 1406, 1412, 1442, 1463, 1478, 1484, 1618, 1622, 2134, 2138, 2977, 2978, 2980, 2991, 3017, 3038, 3105, 3105, 3418, 3418, 3490, 3495], "q = (1/2, 1/2, 1/2)": [23, 32, 36, 46, 56, 57, 78, 89, 95, 110, 116, 117, 123, 139, 140, 142, 158, 160, 163, 173, 201, 206, 212, 270, 276, 316, 360, 453, 455, 461, 463, 470, 512, 588, 592, 747, 781, 782, 827, 902, 915, 945, 1020, 1041, 1049, 1092, 1110, 1155, 1156, 1227, 1234, 1315, 1326, 1345, 1359, 1398, 1404, 1411, 1444, 1462, 1478, 1482, 1621, 1624, 2137, 2145, 2977, 2978, 2981, 2991, 3017, 3038, 3104, 3105, 3419, 3420, 3490, 3491], "q = (0, 0, 1/2)": [24, 30, 37, 47, 47, 56, 77, 83, 96, 103, 112, 124, 128, 128, 133, 148, 149, 160, 171, 186, 190, 192, 208, 267, 279, 315, 362, 454, 456, 462, 463, 466, 514, 590, 595, 748, 784, 785, 826, 903, 919, 948, 1018, 1034, 1047, 1092, 1103, 1154, 1170, 1222, 1233, 1314, 1326, 1348, 1357, 1399, 1405, 1411, 1442, 1463, 1480, 1481, 1618, 1620, 2133, 2137, 2977, 2978, 2981, 2991, 3017, 3038, 3105, 3105, 3419, 3420, 3490, 3494], "q = (1/2, 0, 0)": [25, 28, 34, 35, 45, 58, 69, 74, 90, 103, 108, 126, 128, 131, 144, 155, 156, 160, 162, 177, 196, 212, 212, 267, 279, 315, 362, 450, 454, 461, 467, 467, 513, 589, 591, 748, 781, 783, 825, 902, 918, 949, 1023, 1035, 1047, 1092, 1100, 1157, 1168, 1223, 1234, 1317, 1325, 1348, 1357, 1399, 1404, 1411, 1444, 1462, 1480, 1481, 1621, 1622, 2142, 2151, 2978, 2978, 2981, 2990, 3017, 3038, 3104, 3105, 3417, 3419, 3490, 3491], "q = (0, 1/2, 1/2)": [27, 30, 39, 48, 49, 56, 75, 86, 101, 104, 110, 119, 129, 131, 133, 147, 150, 162, 168, 181, 189, 192, 206, 271, 277, 318, 359, 454, 456, 461, 462, 466, 514, 580, 602, 748, 784, 785, 828, 902, 917, 944, 1019, 1035, 1052, 1093, 1111, 1151, 1160, 1226, 1232, 1313, 1326, 1347, 1359, 1398, 1406, 1411, 1442, 1464, 1478, 1482, 1617, 1622, 2134, 2137, 2977, 2978, 2980, 2992, 3017, 3038, 3104, 3105, 3418, 3422, 3490, 3492], "q = (1/2, 0, 1/2)": [28, 32, 33, 49, 58, 59, 75, 85, 96, 108, 114, 121, 128, 136, 142, 148, 156, 158, 161, 175, 201, 203, 211, 267, 278, 315, 362, 452, 454, 460, 462, 474, 513, 584, 596, 747, 781, 782, 826, 903, 918, 949, 1024, 1031, 1049, 1093, 1099, 1154, 1169, 1222, 1235, 1316, 1324, 1349, 1357, 1399, 1404, 1411, 1444, 1462, 1480, 1480, 1619, 1624, 2139, 2147, 2978, 2978, 2981, 2990, 3017, 3038, 3105, 3105, 3418, 3420, 3490, 3491]}, "dispersion_cm-1": {"(ζ, 0, 0)": {"ζ = 0": [0, 0, 0, 26, 43, 50, 58, 71, 90, 103, 113, 126, 128, 132, 139, 149, 155, 160, 180, 180, 190, 198, 208, 269, 279, 317, 361, 451, 456, 463, 465, 466, 513, 583, 599, 748, 785, 785, 826, 903, 919, 948, 1020, 1034, 1049, 1093, 1102, 1154, 1172, 1222, 1233, 1314, 1325, 1348, 1357, 1399, 1407, 1411, 1442, 1463, 1481, 1481, 1618, 1623, 2139, 2151, 2977, 2978, 2981, 2991, 3017, 3039, 3104, 3105, 3417, 3418, 3490, 3492], "ζ = 1/4*": [18, 22, 27, 42, 47, 57, 62, 73, 91, 100, 114, 124, 128, 131, 141, 148, 155, 162, 170, 179, 193, 206, 208, 268, 279, 316, 361, 451, 455, 462, 464, 469, 513, 584, 596, 748, 783, 784, 826, 903, 918, 949, 1021, 1035, 1048, 1093, 1101, 1156, 1170, 1222, 1234, 1315, 1325, 1348, 1357, 1399, 1406, 1411, 1443, 1463, 1481, 1481, 1619, 1623, 2140, 2151, 2977, 2978, 2981, 2991, 3017, 3039, 3104, 3105, 3417, 3419, 3490, 3491], "ζ = 1/2": [25, 28, 34, 35, 45, 58, 69, 74, 90, 103, 108, 126, 128, 131, 144, 155, 156, 160, 162, 177, 196, 212, 212, 267, 279, 315, 362, 450, 454, 461, 467, 467, 513, 589, 591, 748, 781, 783, 825, 902, 918, 949, 1023, 1035, 1047, 1092, 1100, 1157, 1168, 1223, 1234, 1317, 1325, 1348, 1357, 1399, 1404, 1411, 1444, 1462, 1480, 1481, 1621, 1622, 2142, 2151, 2978, 2978, 2981, 2990, 3017, 3038, 3104, 3105, 3417, 3419, 3490, 3491]}, "(0, ζ, 0)": {"ζ = 0": [0, 0, 0, 26, 43, 52, 58, 72, 90, 103, 112, 126, 128, 132, 137, 150, 155, 160, 180, 185, 190, 196, 208, 269, 279, 317, 361, 451, 456, 463, 466, 466, 513, 586, 599, 748, 784, 785, 826, 903, 918, 948, 1020, 1028, 1049, 1093, 1103, 1153, 1172, 1222, 1233, 1314, 1325, 1348, 1357, 1399, 1406, 1411, 1442, 1463, 1481, 1482, 1618, 1621, 2133, 2139, 2977, 2978, 2981, 2991, 3017, 3038, 3104, 3105, 3418, 3418, 3490, 3495], "ζ = 1/4*": [14, 19, 28, 35, 43, 52, 55, 78, 85, 105, 113, 125, 126, 131, 138, 147, 153, 159, 180, 183, 192, 193, 211, 269, 278, 317, 361, 452, 456, 462, 465, 467, 513, 587, 598, 748, 784, 785, 827, 902, 917, 946, 1018, 1033, 1050, 1093, 1107, 1153, 1166, 1224, 1233, 1313, 1326, 1347, 1358, 1398, 1406, 1412, 1442, 1463, 1479, 1483, 1618, 1621, 2133, 2138, 2977, 2978, 2981, 2991, 3017, 3038, 3104, 3105, 3418, 3418, 3490, 3495], "ζ = 1/2": [22, 28, 30, 38, 42, 52, 54, 79, 88, 111, 113, 125, 129, 130, 135, 142, 152, 156, 181, 182, 187, 194, 214, 270, 278, 317, 360, 452, 455, 460, 466, 466, 513, 590, 594, 748, 784, 785, 828, 902, 916, 944, 1018, 1038, 1050, 1093, 1112, 1153, 1158, 1226, 1233, 1313, 1326, 1346, 1359, 1398, 1406, 1412, 1442, 1463, 1478, 1484, 1618, 1622, 2134, 2138, 2977, 2978, 2980, 2991, 3017, 3038, 3105, 3105, 3418, 3418, 3490, 3495]}, "(0, 0, ζ)": {"ζ = 0": [0, 0, 0, 26, 43, 55, 58, 70, 90, 103, 113, 126, 130, 132, 134, 151, 155, 160, 180, 185, 190, 195, 208, 269, 279, 317, 361, 452, 456, 463, 466, 466, 513, 586, 599, 748, 784, 785, 826, 903, 919, 948, 1020, 1031, 1049, 1093, 1102, 1153, 1172, 1222, 1233, 1314, 1325, 1348, 1357, 1399, 1406, 1411, 1442, 1463, 1481, 1481, 1618, 1621, 2132, 2139, 2977, 2978, 2981, 2991, 3017, 3038, 3104, 3105, 3418, 3419, 3490, 3495], "ζ = 1/4*": [19, 26, 28, 34, 45, 56, 63, 74, 96, 105, 112, 122, 125, 134, 134, 150, 152, 160, 175, 185, 190, 193, 208, 268, 279, 316, 362, 452, 456, 463, 464, 466, 513, 588, 598, 748, 784, 785, 826, 903, 919, 948, 1019, 1032, 1048, 1092, 1103, 1153, 1171, 1222, 1233, 1314, 1325, 1348, 1357, 1399, 1406, 1411, 1442, 1463, 1481, 1481, 1618, 1620, 2132, 2138, 2977, 2978, 2981, 2991, 3017, 3038, 3105, 3105, 3419, 3419, 3490, 3494], "ζ = 1/2": [24, 30, 37, 47, 47, 56, 77, 83, 96, 103, 112, 124, 128, 128, 133, 148, 149, 160, 171, 186, 190, 192, 208, 267, 279, 315, 362, 454, 456, 462, 463, 466, 514, 590, 595, 748, 784, 785, 826, 903, 919, 948, 1018, 1034, 1047, 1092, 1103, 1154, 1170, 1222, 1233, 1314, 1326, 1348, 1357, 1399, 1405, 1411, 1442, 1463, 1480, 1481, 1618, 1620, 2133, 2137, 2977, 2978, 2981, 2991, 3017, 3038, 3105, 3105, 3419, 3420, 3490, 3494]}}, "density_of_states": {"bin_width_cm-1": 200, "percent_of_modes": [27, 7, 10, 4, 5, 9, 9, 8, 3, 0, 3, 0, 0, 0, 5, 5, 0, 5]}, "mean_frequency_cm-1": 1087, "mean_frequency_by_element_cm-1": {"Ag": 66, "C": 793, "N": 574, "H": 1717, "S": 237}, "debye_temperature_of_the_mean_frequency_K": 2085, "widest_gap_cm-1": 825, "branch_groups": [{"branches": 23, "range_cm-1": [0, 214], "kinetic_energy_percent": {"Ag": 25, "N": 25, "S": 22, "C": 21}}, {"branches": 2, "range_cm-1": [267, 279], "kinetic_energy_percent": {"C": 37, "H": 36, "N": 22}}, {"branches": 1, "range_cm-1": [315, 318], "kinetic_energy_percent": {"N": 47, "H": 27, "C": 19}}, {"branches": 1, "range_cm-1": [359, 362], "kinetic_energy_percent": {"N": 45, "H": 32, "C": 20}}, {"branches": 5, "range_cm-1": [450, 474], "kinetic_energy_percent": {"C": 65, "N": 21}}, {"branches": 1, "range_cm-1": [512, 514], "kinetic_energy_percent": {"H": 55, "C": 34, "N": 10}}, {"branches": 2, "range_cm-1": [580, 602], "kinetic_energy_percent": {"H": 70, "N": 18, "C": 11}}, {"branches": 1, "range_cm-1": [747, 748], "kinetic_energy_percent": {"H": 77, "C": 17}}, {"branches": 2, "range_cm-1": [781, 785], "kinetic_energy_percent": {"S": 40, "N": 38, "C": 21}}, {"branches": 1, "range_cm-1": [825, 828], "kinetic_energy_percent": {"H": 48, "C": 48}}, {"branches": 1, "range_cm-1": [902, 903], "kinetic_energy_percent": {"H": 39, "C": 35, "N": 26}}, {"branches": 1, "range_cm-1": [915, 919], "kinetic_energy_percent": {"H": 61, "C": 28, "N": 11}}, {"branches": 1, "range_cm-1": [944, 949], "kinetic_energy_percent": {"H": 47, "C": 41, "N": 12}}, {"branches": 2, "range_cm-1": [1018, 1041], "kinetic_energy_percent": {"H": 58, "C": 27, "N": 16}}, {"branches": 1, "range_cm-1": [1047, 1052], "kinetic_energy_percent": {"H": 55, "C": 42}}, {"branches": 1, "range_cm-1": [1092, 1093], "kinetic_energy_percent": {"C": 51, "H": 37, "N": 12}}, {"branches": 1, "range_cm-1": [1099, 1112], "kinetic_energy_percent": {"H": 63, "C": 32}}, {"branches": 2, "range_cm-1": [1151, 1172], "kinetic_energy_percent": {"H": 78, "C": 18}}, {"branches": 2, "range_cm-1": [1222, 1236], "kinetic_energy_percent": {"H": 71, "C": 25}}, {"branches": 1, "range_cm-1": [1313, 1317], "kinetic_energy_percent": {"H": 84, "C": 13}}, {"branches": 1, "range_cm-1": [1324, 1326], "kinetic_energy_percent": {"H": 70, "C": 27}}, {"branches": 1, "range_cm-1": [1345, 1349], "kinetic_energy_percent": {"H": 90}}, {"branches": 1, "range_cm-1": [1357, 1359], "kinetic_energy_percent": {"H": 87}}, {"branches": 3, "range_cm-1": [1398, 1412], "kinetic_energy_percent": {"H": 68, "C": 30}}, {"branches": 1, "range_cm-1": [1442, 1444], "kinetic_energy_percent": {"H": 92}}, {"branches": 1, "range_cm-1": [1462, 1464], "kinetic_energy_percent": {"H": 91}}, {"branches": 2, "range_cm-1": [1478, 1484], "kinetic_energy_percent": {"H": 93}}, {"branches": 2, "range_cm-1": [1617, 1624], "kinetic_energy_percent": {"H": 93}}, {"branches": 2, "range_cm-1": [2131, 2152], "kinetic_energy_percent": {"C": 60, "N": 40}}, {"branches": 3, "range_cm-1": [2977, 2981], "kinetic_energy_percent": {"H": 94}}, {"branches": 1, "range_cm-1": [2990, 2992], "kinetic_energy_percent": {"H": 95}}, {"branches": 1, "range_cm-1": [3017, 3017], "kinetic_energy_percent": {"H": 91}}, {"branches": 1, "range_cm-1": [3038, 3039], "kinetic_energy_percent": {"H": 91}}, {"branches": 2, "range_cm-1": [3104, 3105], "kinetic_energy_percent": {"H": 92}}, {"branches": 2, "range_cm-1": [3417, 3422], "kinetic_energy_percent": {"H": 95}}, {"branches": 2, "range_cm-1": [3490, 3497], "kinetic_energy_percent": {"H": 92}}], "zero_point_energy_meV_per_atom": 202.2, "vibrational_free_energy_meV_per_atom": {"50 K": 202, "100 K": 199, "200 K": 190, "298 K": 177, "600 K": 113, "1000 K": -9}, "vibrational_entropy_J_per_K_mol_atoms": {"50 K": 2.7, "100 K": 6.1, "200 K": 11.3, "298 K": 15.3, "600 K": 24.7, "1000 K": 33.7}, "isochoric_heat_capacity_J_per_K_mol_atoms": {"50 K": 3.5, "100 K": 6.2, "200 K": 9.0, "298 K": 11.1, "600 K": 15.9, "1000 K": 19.5}, "isochoric_specific_heat_at_298_K_J_per_g_K": 0.685, "mean_on_site_force_constant_N_per_m": {"Ag": 54, "C": 792, "N": 675, "H": 240, "S": 213}, "rms_displacement_along_one_axis_at_298_K_Å": null, "rms_displacement_along_one_axis_at_0_K_Å": null, "rms_displacement_by_axis_at_298_K_Å": null}, "structure": {"cell": {"a": 5.909, "b": 6.994, "c": 7.371, "alpha": 73.72, "beta": 70.31, "gamma": 81.85}, "sites": [["Ag", "2i", 0.0287, 0.1491, 0.1051], ["C", "2i", 0.3915, 0.7541, 0.1337], ["C", "2i", 0.4621, 0.0629, 0.4116], ["C", "2i", 0.4997, 0.7169, 0.6337], ["N", "2i", 0.2424, 0.6766, 0.6912], ["N", "2i", 0.3988, 0.2592, 0.9345], ["H", "2i", 0.1904, 0.7002, 0.5679], ["H", "2i", 0.2215, 0.5295, 0.7613], ["H", "2i", 0.2708, 0.0466, 0.4383], ["H", "2i", 0.3956, 0.3421, 0.4953], ["H", "2i", 0.4381, 0.9907, 0.7216], ["H", "2i", 0.4358, 0.3632, 0.242], ["S", "2i", 0.0977, 0.7668, 0.2354]], "relaxed_in": "r²SCAN+rVV10", "starting_structure": "a measured one from the Crystallography Open Database"}, "ground_state": {"method": "r²SCAN+rVV10", "program": "dft", "energy_above_hull_meV_per_atom": 168, "magnetic_order": "none"}, "notes_on_the_results": {"notes": ["No mode is imaginary at the wavevectors that were calculated. Between them the interpolation dips to 5i cm⁻¹ in a few modes, which is probably its own error.", "The zone's boundary is listed only where a wave doubles the cell. The softest mode there has 86% of its kinetic energy on Ag, and moves the atoms mostly along b. Ag moves furthest.", "The displacements are unsettled and may be far off, and the sums at 50 to 200 K are less sure than the rest, since they rest on the longest waves, which the interpolation makes too soft.", "A mode at Γ or on the zone's boundary is too soft, beside the calculation's noise, to be sure of its frequency or that it's real.", "The dispersion's lines are in the reciprocal axes of the conventional cell, and run from Γ up to the wave that doubles the primitive cell. A point with * is interpolated, which is least sure for the lowest branches, and can make a real mode imaginary. At ζ = 0 the longitudinal modes have their shift for that direction. Here the interpolation may well make the lowest modes too soft.", "The remaining notes are on the crystal's structure and ground state.", "Its volume ends 6% smaller than in the measured structure from which it began. The calculation leaves out thermal and zero-point expansion."]}, "run_times": {"this_property": ["r²SCAN+rVV10 single point, 352 runs: from 6 s (26 atoms, 64 k-points) to 64 s (52 atoms, 32 k-points) on 16 vCPUs, summing to 2.3 h.", "r²SCAN DFPT permittivity and Born charges with their ground state (26 atoms, 36 k-points, further k-points of its own for the field's response): 9 s on 16 vCPUs (AMD EPYC).", "phonopy, phonon spectrum and thermal properties from given force constants (26 atoms): 14 s on 4 vCPUs (AMD EPYC).", "phonopy, phonon density of states from given force constants (26 atoms): 5 s on 4 vCPUs (AMD EPYC).", "phonopy, phonon dispersion from given force constants (26 atoms): 2 s on 4 vCPUs (AMD EPYC).", "Together these used 37 vCPU-hours."]}}